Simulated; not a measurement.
{"formula": "HoCo12B6", "space_group": "R-3m", "property": "relaxed structure and formation energy", "method": {"name": "r²SCAN", "program": "our DFT code", "known_error": "On magnetic metals in our tests, it missed measured formation enthalpies by 0.08 eV per atom and volumes by 2% on average. Its competing phases and elements may have used one too. Put on one zero, their energies agreed within 0.13 meV per atom in nine of ten, but about one magnetic run in fifty ended in another state."}, "notes": ["A learned potential took the relaxation's first steps, and DFT finished it. No distortion of lower symmetry was looked for, except any that an order of spins or orbitals brings, so the crystal may be unstable against one.", "The hull is built from a list of measured and predicted phases of these elements, in the same method. Most of those were relaxed by a learned potential and then loosely by DFT, which in a few left the potential's cell as it was.", "The states at the Fermi level are averaged over about 0.1 eV.", "A label such as Co1 counts that element's sites, in the structure's order.", "Our list of phases has no other structure of this formula, so none was compared.", "Ho is calculated as trivalent, with its 4f electrons held in the core, so their moment and levels are left out. Its PAW file is pslibrary's, regenerated with an added f projector that was set by agreement with VASP.", "Holding 4f in the core leaves false steps in formation energy from one lanthanide to the next. The energy above the hull mostly cancels these steps. r²SCAN puts the magnetic metals Cr, Fe and Co too low in energy beside many of their compounds, so one that has been made can seem unstable, most of all where that element is among its competing phases. In our tests, the formation energies of CoSb, Co₂P, Zr₂Co, HfCo₂, FeGe, FeSi and Cr₃Si lay about 0.1 to 0.2 eV per atom above measured ones, but those of Pt's alloys with Cr or Fe (CrPt₃, FePt, FePt₃ and Fe₃Pt) lay about as far below. A frozen 4f shell overstates the lanthanides' contraction.", "r²SCAN can give a metal moments that are too large, or that the real one lacks, and can choose the wrong order."], "structure": {"cell": {"a": 9.332, "c": 7.346}, "sites": [["Ho", "3a", 0, 0, 0], ["Co", "18g", 0.3676, 0, 0.5], ["Co", "18h", 0.0905, 0.9095, 0.3664], ["B", "18h", 0.1495, 0.8505, 0.6193]], "relaxed_in": "r²SCAN", "before_relaxation": {"source": "a calculated one from the Materials Project", "space_group": "R-3m", "cell": {"a": 9.335, "c": 7.343}, "sites": [["Ho", "3a", 0, 0, 0], ["Co", "18g", 0.3675, 0, 0.5], ["Co", "18h", 0.0905, 0.9095, 0.3663], ["B", "18h", 0.1494, 0.8506, 0.6194]]}}, "values": {"formation_energy_eV_per_atom": -0.25, "energy_above_hull_meV_per_atom": 26, "band_gap_eV": 0.0, "states_at_fermi_level_per_eV_per_atom": 0.59, "unenhanced_sommerfeld_coefficient_mJ_per_K2_per_mol_of_atoms": 1.38, "density_g_per_cm3": 8.43, "volume_Å3_per_atom": 9.72, "magnetic_order_without_4f_moments": "ferromagnetic", "kind_of_order_is_decided_in_this_method": true, "net_moment_without_4f_moments_μB_per_formula_unit": 9.56, "dimensions_of_bonding": 3, "is_polar": false, "nearest_neighbours_Å": {"Co–B": 2.0, "Ho–B": 2.99}, "neighbours": {"Ho": "6 B at 2.99 Å and 18 Co (6 at 3.06 and 12 at 3.21 Å)", "Co1": "4 B (2 at 2.00 and 2 at 2.02 Å), 7 Co at 2.45 to 2.51 Å and 2 Ho at 3.21 Å", "Co2": "3 B (1 at 2.09 and 2 at 2.11 Å), 9 Co at 2.45 to 2.53 Å and 1 Ho at 3.06 Å [1 more B at 2.79 Å]", "B": "7 Co at 2.00 to 2.11 Å and 1 Ho at 2.99 Å [BCo₇Ho square antiprism]"}, "lowest_mixture_of_other_formulas": [{"formula": "HoCo4B4", "space_group": "P4_2/n", "share_of_atoms": 0.474, "formation_energy_eV_per_atom": -0.455, "structure_is_by_analogy": true}, {"formula": "Co", "share_of_atoms": 0.316}, {"formula": "CoB", "space_group": "Pnma", "share_of_atoms": 0.21, "formation_energy_eV_per_atom": -0.287, "structure_is_from": "the Materials Project"}], "energy_above_that_mixture_meV_per_atom": 26}, "measured": ["The measured magnetic order is ferrimagnetic, by magnetometry and neutron diffraction, at low temperature (Diop and Isnard, Journal of Physics: Condensed Matter, 2015). The calculation holds the 4f electrons of Ho in the core, and so leaves out their moments.", "The measured Curie temperature is 147 K, by magnetic measurements (Diop and Isnard, Journal of Physics: Condensed Matter, 2015). The calculation holds the 4f electrons of Ho in the core, and so leaves out their moments.", "The measured direction of the moments is along c, below 76 K, by magnetometry and neutron diffraction (Diop and Isnard, Journal of Physics: Condensed Matter, 2015). The calculation holds the 4f electrons of Ho in the core, and so leaves out their moments.", "A real order can be non-collinear, or repeat over a longer distance than any of the few arrangements that are calculated."], "notes_on_the_results": {"notes": ["The formation energy is relative to hcp Ho (taken without spin, though weak 5d moments would lower that metal by about 20 meV per atom in r²SCAN with 4f frozen), ferromagnetic fcc Co (lower in r²SCAN than its usual form) and α-rhombohedral B.", "The relaxed crystal is itself among the listed phases, one from the Materials Project, and the Materials Project or the COD lists a sample in its space group."]}, "run_times": {"relaxation_and_ground_state": ["The learned potential PET-OMat, first guess at the structure, which DFT may not use (19 atoms): 9 s on 4 vCPUs (AMD EPYC).", "Our DFT code, r²SCAN single point, 2 runs (19 atoms): 23 s (4×4×4 k-mesh, spin-polarised) and 28 s (275 k-points, light settings) on 4 vCPUs (AMD EPYC).", "Our DFT code, r²SCAN single point, 15 runs (spin-polarised): from 12 s (19 atoms, 350 k-points, light settings) to 8.9 min (76 atoms, 256 k-points) on 16 vCPUs (AMD EPYC), summing to 23 min.", "Our DFT code, r²SCAN relaxation, 5 runs (spin-polarised): from 28 s (19 atoms, 208 k-points, 5 steps) to 4.2 min (76 atoms, 60 k-points, 6 steps) on 16 vCPUs (AMD EPYC), summing to 10 min.", "Our DFT code, r²SCAN single point, 4 runs (spin-polarised, light settings): from 37 s (19 atoms, 275 k-points) to 7.2 min (38 atoms, 216 k-points) on 16 vCPUs (AMD EPYC), summing to 21 min.", "Our DFT code, r²SCAN single point, 2 runs (spin-polarised, light settings): 4.4 min (19 atoms, 275 k-points) and 65 min (76 atoms, 128 k-points) on 32 vCPUs.", "Our DFT code, r²SCAN single point, with its SCF unconverged (76 atoms, 128 k-points, spin-polarised, light settings): 31 min on 16 vCPUs (AMD EPYC).", "Our DFT code, r²SCAN single point with band energies (19 atoms, 1,024 k-points, bands at 164 k-points, spin-polarised): 53 s on 16 vCPUs (AMD EPYC).", "Together these used 60 vCPU-hours."]}}